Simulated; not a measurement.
{"formula": "BaCa3Ni2", "space_group": "C2/m", "property": "relaxed structure and formation energy", "method": {"name": "r²SCAN+rVV10", "program": "dft", "known_error": "On layered crystals in our tests, it missed measured formation enthalpies by 0.08 eV per atom and volumes by 1.9% on average. Its competing phases and elements may have used any of our builds. Put on one zero, their energies agreed within 0.13 meV per atom in nine of ten, but about one magnetic run in fifty ended in another state."}, "notes": ["A learned potential took the relaxation's first steps, and DFT finished it. No distortion of lower symmetry was looked for, except any that an order of spins or orbitals brings, so the crystal may be unstable against one.", "The hull is built from a list of measured and predicted phases of these elements, in the same method. Most of those were relaxed by a learned potential and then loosely by DFT, which in a few left the potential's cell as it was.", "In our tests the cohesive energies of 22 transition metals missed by 0.4 eV per atom on average, and a compound carries its elements' errors in proportion.", "The states at the Fermi level are averaged over about 0.1 eV.", "A label such as Ca1 counts that element's sites, in the structure's order.", "Our list of phases has no other structure of this formula, so none was compared."], "caution": "Some of these results are doubtful; see the notes after them.", "values": {"formation_energy_eV_per_atom": -0.006, "energy_above_hull_meV_per_atom": 59, "cohesive_energy_eV_per_atom": 3.12, "band_gap_eV": 0.0, "states_at_fermi_level_per_eV_per_atom": 0.68, "unenhanced_sommerfeld_coefficient_mJ_per_K2_per_mol_of_atoms": 1.59, "density_g_per_cm3": 3.29, "volume_Å3_per_atom": 31.57, "magnetic_order": "ferromagnetic", "kind_of_order_is_decided_in_this_method": false, "net_moment_μB_per_formula_unit": 0.19, "dimensions_of_bonding": 2, "is_polar": false, "nearest_neighbours_Å": {"Ni–Ni": 2.29, "Ca–Ni": 2.79, "Ba–Ni": 3.09}, "neighbours": {"Ba": "4 Ni (2 at 3.09, 1 at 3.10 and 1 at 3.73 Å) and 7 Ca at 3.91 to 3.97 Å", "Ca1": "3 Ni (1 at 2.91 and 2 at 3.02 Å), 7 Ca at 3.66 to 4.05 Å and 2 Ba at 3.91 Å [1 more Ni at 3.83 Å]", "Ca2": "3 Ni (1 at 2.94 and 2 at 2.97 Å), 3 Ba (1 at 3.92 and 2 at 3.96 Å) and 2 Ca at 3.92 Å", "Ca3": "3 Ni (1 at 2.79 and 2 at 2.97 Å), 6 Ca at 3.66 to 4.16 Å and 2 Ba at 3.97 Å", "Ni1": "2 Ni at 2.29 Å (124° apart), 6 Ca at 2.79 to 3.02 Å and 1 Ba at 3.73 Å", "Ni2": "2 Ni at 2.35 Å (119° apart), 3 Ca (1 at 2.94 and 2 at 2.97 Å) and 3 Ba (2 at 3.09 and 1 at 3.10 Å)"}, "lowest_mixture_of_other_formulas": [{"formula": "Ca3Ni2", "space_group": "C2/m", "share_of_atoms": 0.833, "formation_energy_eV_per_atom": -0.078, "structure_is_from": "our own calculations"}, {"formula": "Ba", "share_of_atoms": 0.167}], "energy_above_that_mixture_meV_per_atom": 59}, "structure": {"cell": {"a": 17.771, "b": 4.051, "c": 12.675, "beta": 123.86}, "sites": [["Ba", "4i", 0.1567, 0, 0.246], ["Ca", "4i", 0.157, 0, 0.7587], ["Ca", "4i", 0.4068, 0, 0.5453], ["Ca", "4i", 0.4073, 0, 0.0631], ["Ni", "4i", 0.2389, 0, 0.0316], ["Ni", "4i", 0.2374, 0, 0.5346]], "relaxed_in": "r²SCAN+rVV10", "before_relaxation": {"source": "a calculated one from the Alexandria database", "space_group": "C2/m", "cell": {"a": 17.717, "b": 4.101, "c": 12.676, "beta": 123.73}, "sites": [["Ba", "4i", 0.1532, 0, 0.2412], ["Ca", "4i", 0.1591, 0, 0.7584], ["Ca", "4i", 0.4064, 0, 0.545], ["Ca", "4i", 0.4066, 0, 0.0647], ["Ni", "4i", 0.2368, 0, 0.0349], ["Ni", "4i", 0.2373, 0, 0.5382]]}}, "notes_on_the_results": {"notes": ["The strongest bonds, judged by their lengths, form layers, and the shortest contact between those is Ca–Ca at 4.07 Å.", "The formation energy is relative to bcc Ba, fcc Ca and ferromagnetic fcc Ni.", "The magnetic order is undecided, since the lowest states are too close to rank with confidence. DFT often gives a metal weak moments that the real one lacks, so this one's may not be real.", "The Ca–Ca contact of 4.07 Å isn't counted as a bond, but is at most 5% longer than the bonds in Ca metal, so the crystal's bonding may well be three-dimensional after all."]}, "run_times": {"relaxation_and_ground_state": ["The learned potential PET-OMat, first guess at the structure, which DFT may not use (12 atoms): 11 s on 4 vCPUs (AMD EPYC).", "r²SCAN+rVV10 single point (12 atoms, 36 k-points, spin-polarised): 1.7 min on 4 vCPUs (AMD EPYC).", "r²SCAN+rVV10 single point, 22 runs: from 8 s (12 atoms, 96 k-points, light settings) to 7.1 min (48 atoms, 36 k-points, spin-polarised, light settings) on 16 vCPUs (AMD EPYC), summing to 39 min.", "r²SCAN+rVV10 relaxation, 2 runs (12 atoms, 108 k-points): 25 s (6 steps) and 76 s (spin-polarised, 5 steps) on 16 vCPUs (AMD EPYC).", "r²SCAN+rVV10 single point with band energies (12 atoms, 288 k-points, bands at 168 k-points, spin-polarised): 2.0 min on 16 vCPUs (AMD EPYC).", "Together these used 11 vCPU-hours."]}}